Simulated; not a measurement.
{"formula": "In2HfTeO8", "space_group": "Cmmm", "property": "infrared spectrum", "method": {"name": "r²SCAN, from the harmonic vibrations at Γ and the Born charges", "program": "dft", "known_error": "In our tests of r²SCAN on 200 measured infrared and Raman lines of 41 crystals, half of the frequencies were within 1.6% and nine in ten within 7%, soft ones worst, but no intensity was compared with a measurement."}, "notes": ["By symmetry, the optical modes are 5Ag + 3B1g + 4B2g + 3B3g, seen in Raman spectra alone; 6B1u + 6B2u + 5B3u, seen in infrared spectra alone; and Au, seen in neither.", "Only a few kinds of bond are examined in naming a mode's motion, so it may also stretch others.", "The lines are at their harmonic, transverse frequencies. Stability away from Γ wasn't calculated. Intensities are areas, averaged over directions and for a mole of the formula as it's written. A relative one has the largest as 100, and is null where symmetry forbids the line. Brackets give the direction of the field that is absorbed. Only the main shares of the kinetic energy are given.", "The values leave out spin–orbit coupling.", "The remaining notes are on the crystal's structure and ground state.", "The gap of an oxide of Zn, Cd, In or tetravalent Sn in r²SCAN is often half the real one."], "values": {"infrared_active_lines": 17, "strongest_line_cm-1": 415, "its_intensity_km_per_mol": 2956, "total_intensity_km_per_mol": 10141, "highest_polar_longitudinal_frequency_cm-1": 782, "lines": [{"frequency_cm-1": 54, "symmetry": "B2u (∥ b)", "relative_intensity": 5, "raman_active": false, "kinetic_energy": "Hf 61%, O 19%, Te 18%"}, {"frequency_cm-1": 104, "symmetry": "B1g", "relative_intensity": null, "raman_active": true, "kinetic_energy": "O 100%"}, {"frequency_cm-1": 111, "symmetry": "B2g", "relative_intensity": null, "raman_active": true, "kinetic_energy": "In 92%"}, {"frequency_cm-1": 117, "symmetry": "B1u (∥ c)", "relative_intensity": 3, "raman_active": false, "kinetic_energy": "In 45%, Hf 40%"}, {"frequency_cm-1": 138, "symmetry": "B3g", "relative_intensity": null, "raman_active": true, "kinetic_energy": "In 99%"}, {"frequency_cm-1": 176, "symmetry": "B3u (∥ a)", "relative_intensity": 4, "raman_active": false, "kinetic_energy": "Hf 51%, Te 34%"}, {"frequency_cm-1": 181, "symmetry": "B2u (∥ b)", "relative_intensity": 13, "raman_active": false, "kinetic_energy": "O 75%"}, {"frequency_cm-1": 198, "symmetry": "B2u (∥ b)", "relative_intensity": 10, "raman_active": false, "kinetic_energy": "In 45%, O 37%, Te 16%"}, {"frequency_cm-1": 219, "symmetry": "B3u (∥ a)", "relative_intensity": 12, "raman_active": false, "kinetic_energy": "In 57%, O 28%"}, {"frequency_cm-1": 236, "symmetry": "B1g", "relative_intensity": null, "raman_active": true, "kinetic_energy": "O 100%"}, {"frequency_cm-1": 260, "symmetry": "B1u (∥ c)", "relative_intensity": 17, "raman_active": false, "kinetic_energy": "Te 42%, Hf 31%, O 20%"}, {"frequency_cm-1": 263, "symmetry": "Ag", "relative_intensity": null, "raman_active": true, "kinetic_energy": "In 98%"}, {"frequency_cm-1": 274, "symmetry": "B2u (∥ b)", "relative_intensity": 3, "raman_active": false, "kinetic_energy": "O 66%, Te 26%"}, {"frequency_cm-1": 291, "symmetry": "B2g", "relative_intensity": null, "raman_active": true, "kinetic_energy": "O 96%"}, {"frequency_cm-1": 293, "symmetry": "Au", "relative_intensity": null, "raman_active": false, "kinetic_energy": "O 100%"}, {"frequency_cm-1": 341, "symmetry": "B3u (∥ a)", "relative_intensity": 28, "raman_active": false, "kinetic_energy": "O 51%, Te 37%"}, {"frequency_cm-1": 382, "symmetry": "B1g", "relative_intensity": null, "raman_active": true, "kinetic_energy": "O 100%"}, {"frequency_cm-1": 415, "symmetry": "B1u (∥ c)", "relative_intensity": 100, "raman_active": false, "kinetic_energy": "O 70%, Te 22%"}, {"frequency_cm-1": 425, "symmetry": "B2g", "relative_intensity": null, "raman_active": true, "kinetic_energy": "O 99%"}, {"frequency_cm-1": 438, "symmetry": "B3g", "relative_intensity": null, "raman_active": true, "kinetic_energy": "O 99%", "motion": "stretches Hf–O"}, {"frequency_cm-1": 465, "symmetry": "B2u (∥ b)", "relative_intensity": 12, "raman_active": false, "kinetic_energy": "O 95%", "motion": "stretches Hf–O"}, {"frequency_cm-1": 503, "symmetry": "B1u (∥ c)", "relative_intensity": 0, "raman_active": false, "kinetic_energy": "O 94%"}, {"frequency_cm-1": 511, "symmetry": "B3u (∥ a)", "relative_intensity": 43, "raman_active": false, "kinetic_energy": "O 95%", "motion": "stretches Hf–O"}, {"frequency_cm-1": 526, "symmetry": "B2g", "relative_intensity": null, "raman_active": true, "kinetic_energy": "O 96%"}, {"frequency_cm-1": 555, "symmetry": "B1u (∥ c)", "relative_intensity": 0, "raman_active": false, "kinetic_energy": "O 97%"}, {"frequency_cm-1": 562, "symmetry": "B3g", "relative_intensity": null, "raman_active": true, "kinetic_energy": "O 100%", "motion": "stretches Te–O"}, {"frequency_cm-1": 572, "symmetry": "B2u (∥ b)", "relative_intensity": 38, "raman_active": false, "kinetic_energy": "O 88%", "motion": "stretches Te–O"}, {"frequency_cm-1": 596, "symmetry": "Ag", "relative_intensity": null, "raman_active": true, "kinetic_energy": "O 100%", "motion": "stretches Hf–O"}, {"frequency_cm-1": 615, "symmetry": "Ag", "relative_intensity": null, "raman_active": true, "kinetic_energy": "O 100%", "motion": "stretches Te–O"}, {"frequency_cm-1": 624, "symmetry": "B3u (∥ a)", "relative_intensity": 51, "raman_active": false, "kinetic_energy": "O 93%", "motion": "stretches Te–O"}, {"frequency_cm-1": 667, "symmetry": "B1u (∥ c)", "relative_intensity": 5, "raman_active": false, "kinetic_energy": "O 94%", "motion": "stretches Te–O"}, {"frequency_cm-1": 725, "symmetry": "Ag", "relative_intensity": null, "raman_active": true, "kinetic_energy": "O 99%", "motion": "stretches Te–O"}, {"frequency_cm-1": 772, "symmetry": "Ag", "relative_intensity": null, "raman_active": true, "kinetic_energy": "O 100%", "motion": "stretches Hf–O"}]}, "structure": {"cell": {"a": 6.725, "b": 6.937, "c": 6.439}, "sites": [["In", "4k", 0, 0, 0.2502], ["Hf", "2b", 0.5, 0, 0], ["Te", "2c", 0.5, 0, 0.5], ["O", "4g", 0.2008, 0, 0], ["O", "4h", 0.2139, 0, 0.5], ["O", "8n", 0, 0.3179, 0.2703]], "relaxed_in": "r²SCAN", "starting_structure": "a calculated one from the Alexandria database"}, "ground_state": {"method": "r²SCAN", "program": "dft", "energy_above_hull_meV_per_atom": 78, "magnetic_order": "none"}, "notes_on_the_results": {"notes": ["The Born charges, as means over directions and each element's atoms, are 3.61 for In, 5.43 for Hf, 5.25 for Te and −2.24 for O. A line's dipole needn't follow from the mean Born charges, since their principal values run from 3.52 to 6.51 for Hf and from −3.88 to −1.19 for O."]}, "run_times": {"this_property": ["r²SCAN DFPT Γ-point phonons, permittivity and Born charges with their ground state (12 atoms, 96 k-points, further k-points of its own for the field's response): 57 s on 16 vCPUs (Intel Xeon)."]}}